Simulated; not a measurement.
{"formula": "Ba4RhO2", "space_group": "Cmcm", "property": "optical response and colour of a metal", "method": {"name": "r²SCAN+rVV10", "program": "dft", "known_error": "In our tests on 21 metals, its reflectance near 633 nm missed the measured one by 4 percentage points in the median, but by 19 to 28 in copper, TiN and AuAl₂, and in an earlier test by 38 in VN."}, "notes": ["The spectrum is that of independent particles, without local fields or spin–orbit coupling. The free electrons' damping isn't calculated, but taken as 0.1 eV. The transitions between bands are smeared by 0.1 eV, and their lifetimes, which would smooth peaks and dips, are left out.", "A reflectance is a flat surface's at normal incidence, and the colour is that of its mirror reflection in daylight. They and ε are means over polarisations. The film is free-standing and has that mean ε, and the sunlight is AM1.5G. The sphere is far smaller than the wavelength, and a value for a range is a mean over photon energy.", "The lowest plasmon is taken as the first energy at which ε₁ rises through zero with an ε₂ under 2, or under 5 if that zero is sharp."], "structure": {"cell": {"a": 4.1, "b": 13.259, "c": 13.271}, "sites": [["Ba", "4a", 0, 0, 0], ["Ba", "4c", 0, 0.4358, 0.25], ["Ba", "8f", 0, 0.2756, 0.6124], ["Rh", "4c", 0, 0.1011, 0.25], ["O", "8f", 0, 0.3692, 0.054]], "relaxed_in": "r²SCAN+rVV10", "starting_structure": "a calculated one from the Alexandria database"}, "values": {"unscreened_plasma_energy_of_free_electrons_eV": 2.15, "least_unscreened_plasma_energy_over_polarisations_eV": 0.93, "polarisation_of_plasmon_and_onset": "along a", "lowest_plasmon_eV": null, "interband_onset_eV": null, "reflectance_percent": {"450 nm": 36, "550 nm": 44, "633 nm": 46, "650 nm": 47}, "permittivity_at_633_nm": {"ε1": 4.2, "ε2": 16}, "interband_ε2": {"0.5 eV": 2.7, "0.75 eV": 5.7, "1 eV": 3.6, "1.25 eV": 5.6, "1.5 eV": 8.4, "2 eV": 15, "3 eV": 6.5, "5 eV": 4.5}, "colour_CIELAB": {"L*": 72, "a*": 0, "b*": 8, "C*": 8}, "sunlight_absorbed_by_an_opaque_piece_percent": 62, "daylight_through_a_10_nm_film_percent": 36, "width_of_hyperbolic_range_eV": 0.41, "absorption_of_a_small_sphere_in_water_um2_per_um3": {"400 to 700 nm": 23, "700 to 1350 nm": 3.7}, "mean_interband_ε2_from_800_to_2500_nm": 5.3}, "ground_state": {"method": "r²SCAN+rVV10", "program": "dft", "energy_above_hull_meV_per_atom": 92, "magnetic_order": "none"}, "notes_on_the_results": {"notes": ["The free electrons' plasma energy is 2.15 eV (2.9 along a, 0.9 along b and 2.1 along c). The plasmon is given for light polarised along a, where the crystal conducts best. That polarisation's ε₁ first rises through zero at 0.80 eV, but with an ε₂ of 3.3 that is too damped to count as a plasmon. With such a loss a zero counts only if its width is under a fifth of its energy, and this one's width is 0.18 eV, which depends on the assumed damping. That polarisation has no plasmon up to 19 eV.", "Up to 8 eV, the mean ε₂ of the transitions between bands has local peaks of 5.6 at 0.8 eV, 17 at 1.9 eV and 3.5 at 7.6 eV. For light polarised along a, the ε₂ of the transitions between bands is already over 1 at 0.3 eV, the lowest energy that is looked at, so no onset is given.", "At 633 nm, depending on the polarisation, it reflects 50% along a, 45% along b and 44% along c, a contrast of 6 points.", "Between 0.5 and 5 eV, a small sphere of it in water absorbs with its most prominent peak at 3.27 eV, where its cross-section for each volume is 46 μm² per μm³ and ε is −0.45 + 4.0i for the polarisation that absorbs most. By 5 eV that cross-section has risen further, to 56. The sphere's plasmon needs ε₁ near −3.5 and a small ε₂.", "From 0.3 eV, the lowest energy that is looked at, to 0.71 eV the crystal is hyperbolic: ε₁ is negative for one polarisation and positive for another, and in both larger in size than ε₂. The loss matters least at 0.44 eV, where ε is −31 + 11i along a, 15 + 2.7i along b and −16 + 9.0i along c. Its upper end is set by the negative ε₁, and just beyond it ε is −3.6 + 3.9i along a."]}, "run_times": {"this_property": ["r²SCAN+rVV10 single point with independent-particle optics (14 atoms, 192 k-points, 221 bands, k·p interpolation between the k-points): 62 s on 16 vCPUs (AMD EPYC)."]}}